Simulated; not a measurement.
{"formula": "C10H22O4SeSn2", "space_group": "P-1", "property": "Mössbauer parameters", "of": {"nucleus": "119Sn"}, "method": {"name": "r²SCAN+rVV10", "program": "dft", "known_error": "In our tests its isomer shifts missed 27 measured ones by 0.12 mm/s on average, and its splittings were typically a quarter off, and too large for tin(II)."}, "notes": ["The parameters are for atoms at rest. Velocities are for the γ ray of 23.87 keV. The splitting has the sign of eQVzz, for the excited level's tabulated quadrupole moment Q of −132 mb (Stone, IAEA, INDC(NDS)-0833, 2021). A site's number counts its element's sites in the structure's order.", "The isomer shift is against CaSnO₃ or SnO₂, from the density at the nucleus by a straight line that is fitted to the measured shifts of 27 sites. How well it ranks similar crystals hasn't been tested.", "Spin–orbit coupling is left out, which can move the gradients at and beside Sn. In our tests it moved some heavy elements' by next to nothing, and Bi's in Bi₂Se₃ by over half.", "The remaining notes are on the crystal's structure and ground state.", "The gap in r²SCAN+rVV10 is typically 20 to 30% too narrow, by our tests."], "structure": {"cell": {"a": 8.093, "b": 9.909, "c": 10.769, "alpha": 99.57, "beta": 100.98, "gamma": 110.69}, "sites": [["Sn", "2i", 0.1286, 0.4675, 0.2924], ["Sn", "2i", 0.3024, 0.097, 0.7596], ["H", "2i", 0.0788, 0.6023, 0.953], ["H", "2i", 0.0575, 1.0026, 0.2535], ["H", "2i", 0.0493, 0.7074, 0.2742], ["H", "2i", 0.0639, 0.9864, 0.8974], ["H", "2i", 0.0254, 0.7562, 0.9291], ["H", "2i", 0.0626, 0.1612, 0.8769], ["H", "2i", 0.1276, 0.2467, 0.405], ["H", "2i", 0.1385, 0.3998, 0.0381], ["H", "2i", 0.1392, -0.0146, 0.4981], ["H", "2i", 0.1221, 0.7133, 0.441], ["H", "2i", 0.1697, 0.4081, 0.5288], ["H", "2i", 0.2881, 0.7698, 0.3518], ["H", "2i", 0.3505, 0.3931, 0.4637], ["H", "2i", 0.3713, 1.0088, 0.5314], ["H", "2i", 0.3495, 0.7272, 0.1054], ["H", "2i", 0.362, 0.592, 0.8801], ["H", "2i", 0.3158, 0.1672, 0.5297], ["H", "2i", 0.3612, 0.9088, 0.1648], ["H", "2i", 0.4241, 0.666, 0.5885], ["H", "2i", 0.4215, 0.391, 0.0321], ["H", "2i", 0.436, 0.8689, 0.0237], ["H", "2i", 0.4992, 0.8643, 0.6418], ["C", "2i", 0.0305, 0.3646, 0.0874], ["C", "2i", 0.0643, 0.0561, 0.8292], ["C", "2i", 0.151, 0.6921, 0.3466], ["C", "2i", 0.204, 0.3668, 0.4412], ["C", "2i", 0.262, 0.7365, 0.6999], ["C", "2i", 0.2784, 0.0604, 0.5545], ["C", "2i", 0.4291, 0.8455, 0.1184], ["C", "2i", 0.4407, 0.7586, 0.667], ["C", "2i", 0.4657, 0.4438, 0.7869], ["C", "2i", 0.4941, 0.5939, 0.87], ["O", "2i", 0.1567, 0.6016, 0.6853], ["O", "2i", 0.2234, 0.8447, 0.7412], ["O", "2i", 0.3328, 0.3359, 0.8], ["O", "2i", 0.432, 0.5724, 0.2826], ["Se", "2i", 0.3726, 0.2261, 0.1783]], "relaxed_in": "r²SCAN+rVV10", "starting_structure": "a measured one from the Crystallography Open Database"}, "values": {"sites": {"Sn1": {"isomer_shift_mm_per_s": 1.35, "quadrupole_splitting_mm_per_s": -4.19, "Vzz_1e21_V_per_m2": 50.5, "asymmetry": 0.1, "Vzz_axis": "towards a neighbouring O"}, "Sn2": {"isomer_shift_mm_per_s": 1.35, "quadrupole_splitting_mm_per_s": -4.17, "Vzz_1e21_V_per_m2": 50.2, "asymmetry": 0.1, "Vzz_axis": "towards a neighbouring O"}}, "mean_isomer_shift_mm_per_s": 1.35}, "ground_state": {"method": "r²SCAN+rVV10", "program": "dft", "energy_above_hull_meV_per_atom": 173, "magnetic_order": "none"}, "notes_on_the_results": {"notes": ["By Löwdin's projections, Sn1's valence shell holds 1.05 s and 1.65 p electrons, of which the p orbital along the axis of Vzz holds 0.38 electrons, and the two across it 0.64 each on average; Sn2's valence shell holds 1.05 s and 1.65 p electrons, of which the p orbital along the axis of Vzz holds 0.38 electrons, and the two across it 0.64 each on average. These counts move charge from anions to cations, so they compare only between sites with like neighbours, and to about 0.03 electron. In our tests such counts followed large changes of a gradient, but not always those of about 10%. In a few test crystals an s electron was worth about +3.6 mm/s of shift, and a p electron −0.4.", "The remaining notes are on the crystal's structure and ground state.", "Its volume ends 10% smaller and its cell's c ends 6% shorter than in the measured structure from which it began. The calculation leaves out thermal and zero-point expansion."]}, "run_times": {"this_property": ["r²SCAN+rVV10 single point with electric field gradients (78 atoms, 60 k-points): 38 s on 16 vCPUs (AMD EPYC).", "r²SCAN+rVV10 single point (78 atoms, 60 k-points): 62 s on 16 vCPUs (AMD EPYC).", "Together these used 27 vCPU-minutes."]}}